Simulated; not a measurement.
{"formula": "VRhPt6", "space_group": "P4/mmm", "property": "relaxed structure and formation energy", "method": {"name": "r²SCAN", "program": "dft", "known_error": "On magnetic metals in our tests, it missed measured formation enthalpies by 0.08 eV per atom and volumes by 2% on average. Its competing phases and elements may have used any of our builds. Put on one zero, their energies agreed within 0.13 meV per atom in nine of ten, but about one magnetic run in fifty ended in another state."}, "notes": ["A learned potential took the relaxation's first steps, and DFT finished it. No distortion of lower symmetry was looked for, except any that an order of spins or orbitals brings, so the crystal may be unstable against one.", "The values with spin–orbit coupling rest on a further run, with no atom moved and the spins started along c. All the others leave it out.", "The hull is built from a list of measured and predicted phases of these elements, in the same method. Most of those were relaxed by a learned potential and then loosely by DFT, which in a few left the potential's cell as it was.", "In our tests the cohesive energies of 22 transition metals missed by 0.4 eV per atom on average, and a compound carries its elements' errors in proportion.", "The states at the Fermi level are averaged over about 0.1 eV.", "A label such as Pt1 counts that element's sites, in the structure's order.", "The formation energy is relative to bcc V, fcc Rh and fcc Pt.", "Our list of phases has no other structure of this formula, so none was compared.", "r²SCAN can give a metal moments that are too large, or that the real one lacks, and can choose the wrong order."], "values": {"formation_energy_eV_per_atom": -0.275, "energy_above_hull_meV_per_atom": 47, "cohesive_energy_eV_per_atom": 5.8, "band_gap_eV": 0.0, "states_at_fermi_level_per_eV_per_atom": 1.3, "unenhanced_sommerfeld_coefficient_mJ_per_K2_per_mol_of_atoms": 3.06, "density_g_per_cm3": 18.54, "volume_Å3_per_atom": 14.83, "magnetic_order": "antiferromagnetic", "kind_of_order_is_decided_in_this_method": true, "net_moment_μB_per_formula_unit": 0.0, "formation_energy_with_spin_orbit_eV_per_atom": -0.267, "band_gap_with_spin_orbit_eV": 0.0, "states_at_fermi_level_with_spin_orbit_per_eV_per_atom": 1.27, "dimensions_of_bonding": 3, "is_polar": false, "nearest_neighbours_Å": {"Pt–Pt": 2.73, "V–Pt": 2.73, "Rh–Pt": 2.75}, "neighbours": {"V": "12 Pt (8 at 2.73 and 4 at 2.75 Å) [cuboctahedron]", "Rh": "12 Pt (4 at 2.75 and 8 at 2.79 Å) [cuboctahedron]", "Pt1": "8 Pt at 2.73 Å and 4 V at 2.75 Å [cuboctahedron]", "Pt2": "4 Rh at 2.75 Å and 8 Pt at 2.79 Å [cuboctahedron]", "Pt3": "2 V at 2.73 Å, 8 Pt (2 at 2.73, 4 at 2.75 and 2 at 2.79 Å) and 2 Rh at 2.79 Å [cuboctahedron]"}, "shortest_distances_of_other_pairs_Å": {"V–V": 3.89, "Rh–Rh": 3.89, "V–Rh": 3.91}, "lowest_mixture_of_other_formulas": [{"formula": "VPt8", "space_group": "I4/mmm", "share_of_atoms": 0.469, "formation_energy_eV_per_atom": -0.294, "structure_is_from": "the Materials Project"}, {"formula": "VRh4Pt4", "space_group": "I4/mmm", "share_of_atoms": 0.281, "formation_energy_eV_per_atom": -0.308, "structure_is_from": "our own calculations"}, {"formula": "VPt5", "space_group": "Cmmm", "share_of_atoms": 0.25, "formation_energy_eV_per_atom": -0.39, "structure_is_from": "Alexandria"}], "energy_above_that_mixture_meV_per_atom": 47}, "structure": {"cell": {"a": 3.894, "c": 7.82}, "sites": [["V", "1a", 0, 0, 0], ["Rh", "1b", 0, 0, 0.5], ["Pt", "1c", 0.5, 0.5, 0], ["Pt", "1d", 0.5, 0.5, 0.5], ["Pt", "4i", 0, 0.5, 0.2441]], "relaxed_in": "r²SCAN", "before_relaxation": {"source": "a calculated one from the Alexandria database", "space_group": "P4/mmm", "cell": {"a": 3.927, "c": 7.843}, "sites": [["V", "1a", 0, 0, 0], ["Rh", "1b", 0, 0, 0.5], ["Pt", "1c", 0.5, 0.5, 0], ["Pt", "1d", 0.5, 0.5, 0.5], ["Pt", "4i", 0, 0.5, 0.2418]]}}, "run_times": {"relaxation_and_ground_state": ["The learned potential PET-OMat, first guess at the structure, which DFT may not use (8 atoms): 8 s on 4 vCPUs (AMD EPYC).", "r²SCAN single point, 65 runs (8 atoms): from 10 s (64 k-points, spin-polarised) to 79 s (384 k-points, spin-polarised, light settings) on 4 vCPUs, summing to 31 min.", "r²SCAN single point, 12 runs (16 atoms, spin-polarised): from 16 s (192 k-points, light settings) to 27 s (392 k-points) on 16 vCPUs, summing to 4.1 min.", "r²SCAN relaxation, 3 runs (8 atoms, 300 k-points, spin-polarised): from 39 s (4 steps) to 82 s (6 steps) on 16 vCPUs (AMD EPYC), summing to 3.3 min.", "r²SCAN single point (8 atoms, 384 k-points, spin-polarised, light settings): 47 s on 4 vCPUs (Intel Xeon).", "r²SCAN relaxation, 6 runs: from 11 s (8 atoms, 810 k-points, 4 steps) to 31 s (16 atoms, 150 k-points, spin-polarised, 5 steps) on 16 vCPUs, summing to 2.0 min.", "r²SCAN single point with band energies (16 atoms, 392 k-points, bands at 100 k-points, spin-polarised): 38 s on 16 vCPUs (AMD EPYC).", "r²SCAN single point with density of states (16 atoms, 72 k-points, 576-point k-mesh for the density of states, spin-polarised): 20 s on 16 vCPUs (AMD EPYC).", "r²SCAN+SOC single point with density of states (16 atoms, 72 k-points, 576-point k-mesh for the density of states): 56 s on 16 vCPUs (AMD EPYC).", "Together these used 5.2 vCPU-hours."]}}